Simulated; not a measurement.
{"formula": "Ag3NSeO3", "space_group": "R3c", "property": "point defect", "of": {"defect": "O vacancy"}, "method": {"name": "r²SCAN supercell at one k-point, searched from several starting structures in PBEsol, corrected for its size, and set against HSE06's band edges", "program": "VASP 6.6.1, with our DFT code for the band edges and the permittivity, and pydefect 0.10.1 for the correction", "known_error": "Seven anion vacancies' levels were 0.6 eV from measured ones on average; formation energies were 0.5 eV off for Schottky and Frenkel pairs, nearly all in halides, and a like calculation of neutral oxygen vacancies was 0.8 eV off."}, "notes": ["Charges from +2 to 0 were calculated, in a supercell of 64 atoms whose images lie 10.5 Å apart. There, at one mean-value k-point, away from Γ, VASP relaxed four defect structures with PBEsol, and then, with r²SCAN, the best at each charge that the defect held. A relaxation stops, often at its first step in the second functional, once it is predicted to gain under 4 meV more in the first or 8 meV in the second, and that gain is counted. One that runs out of steps may have up to 50 meV left. The size correction (after Kumagai and Oba) uses a static permittivity of 8.1 to 10.6 by axis.", "The remaining notes are on the crystal's structure and ground state.", "r²SCAN puts Cu's and Ag's filled d levels too high, so such a compound's gap is typically 0.8 to 1.5 eV too narrow, and can close."], "caution": "Some of these results are doubtful; see the notes after them.", "values": {"host_band_gap_eV": 1.85, "stable_charges": [0], "further_charges_may_be_stable": true, "transition_levels": [], "formation_energy_with_fermi_level_at_valence_band_top_eV": {"0": -0.05}, "formation_energy_with_fermi_level_in_mid_gap_eV": -0.05, "growth_for_these_energies": {"chemical_potentials_from_elements_at_0_K_eV": {"O": -0.99}, "in_equilibrium_with": ["the phases into which the crystal would decompose, in its place", "solid Ag₂SeO₃ from the Materials Project", "solid Ag₂Se from the Materials Project"]}}, "structure": {"cell": {"a": 8.462, "c": 11.555}, "sites": [["Ag", "18b", 0.0609, 0.2614, 0], ["N", "6a", 0, 0, 0.068], ["Se", "6a", 0, 0, 0.2174], ["O", "18b", 0.0733, 0.2086, 0.2726]], "relaxed_in": "r²SCAN", "starting_structure": "a measured one from the Crystallography Open Database"}, "ground_state": {"method": "r²SCAN", "program": "our DFT code", "energy_above_hull_meV_per_atom": 327, "magnetic_order": "none"}, "notes_on_the_results": {"notes": ["Aligned by the mean electrostatic potential, HSE06's valence-band top lies 0.63 eV below r²SCAN's, and its conduction-band bottom 0.30 eV above r²SCAN's, whose gap is 0.93 eV with the supercell's settings. Unless it is said below, a deep level stays put while those edges move, so its depth changes by that edge's shift.", "The defect is neutral at every Fermi level, with no level in the gap.", "At a charge of 0, its nearest Se (at first 1.68 Å away) moves about 0.3 Å inwards.", "By these energies the crystal can't form from N₂ and O₂ at 1000 K and 1 bar (−1.03 eV for N and −1.10 eV for O), so, of the growths that its competing phases allow, the one that needs the least of those gases is taken, whether or not it is the best. These energies put the crystal 325 meV per atom above its competing phases of other formulas, so it is taken as level with them, which narrows the chemical potentials' range or fixes them.", "No run was made at a negative charge, since the search stops where PBEsol shows no level of the defect's own for more electrons, so such a state isn't ruled out.", "At a charge of +2, the Se that has lost its O may regain a fourth bond by sharing an anion from nearby. Two thirds of such vacancies relaxed to that form in our runs, but no starting structure had it, and this one may have missed it. Of eight that missed it and were repeated in a larger supercell, two reached it there, in zircon-type YVO₄ and ScVO₄, and their energies fell by 1.7 and 1.0 eV. So here the energy at +2 may be too high, and a level too low or missing.", "No growth is in equilibrium with so unstable a crystal. Its own atoms' chemical potentials are on average 0.33 eV higher than those that are used, and one element's may be many times that, which would shift the formation energies, but not the levels. When neutral it costs about nothing, so it mixes freely with the host."]}, "run_times": {"this_property": ["Our DFT code, r²SCAN single point (16 atoms, 50 k-points): 12 s on 4 vCPUs (AMD EPYC).", "Our DFT code, HSE06 single point (16 atoms, 80 k-points): 56 s on 16 vCPUs (AMD EPYC).", "Our DFT code, r²SCAN single point with band energies (16 atoms, 108 k-points, bands at 4 k-points): 10 s on 4 vCPUs (AMD EPYC).", "Our DFT code, r²SCAN DFPT Γ-point phonons, permittivity and Born charges with their ground state (16 atoms, 108 k-points, further k-points of its own for the field's response): 1.9 min on 16 vCPUs (AMD EPYC).", "pydefect, finite-size charge corrections, 3 runs: 2 to 3 s each on 4 vCPUs (AMD EPYC), summing to 8 s.", "Its runs, timed or not, include those on the perfect crystal, and any on an element, but not those behind its hull of competing phases."]}}